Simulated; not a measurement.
{"material": "amorphous CaZrO₃ on GaN", "family": "amorphous insulators on GaN and silicon carbide", "design": {"channel": "GaN", "host": "Ca", "guest": "Zr", "share": 0.5, "nitrogen": 0}, "what": "one periodic stack of amorphous CaZrO₃ and GaN(0001), with two interfaces", "formula": "Ca22Ga120Zr22H18N120O75", "method": "Quenched from the melt with the learned potential PET-MAD, and partly relaxed in r²SCAN with the channel's inner planes held. The barriers use this stack's line-up, HSE06 edges for the channel, and dielectric-dependent PBE0 edges for the vibrating glass. The channel is two mirrored halves, whose backs are capped with hydrogen and face each other across a gap.", "check_against_measurements": {"summary": "Barriers for holes were compared with 18 photoemission values from three groups, mostly of simple oxides on GaN. A change of insulator within one group's values was 0.63 eV off, against 1.03 eV for predicting no change, but among the metal oxides alone it was hardly better than predicting no change. Barriers for electrons failed the same check (1.6 eV off, no better than no change), and oxynitrides, the interface's own dipole and the other properties are unchecked.", "properties": {"barrier for holes": {"bar": "missed, with an error in a change of 0.63 eV, where 0.5 was allowed and predicting no change gives 1.03", "least_change_taken_as_resolved": "0.65 eV"}}, "failed": {"barrier for electrons": "an error in a change of 1.63 eV, against a bar of 0.50 and 1.60 for predicting no change"}}, "known_limit": "Against 12 measured cases on GaN and SiC, ten of this method's conduction edges were within about 0.8 eV, as often high as low. MgO's was about 3 eV too low, and that of an oxide of Al and Ti 1.5 eV too high. So a change in the barrier for electrons between insulators was no better than predicting none.", "caveats": ["By our own rule, a cell is partly crystallised if its cations' strongest Bragg peak is over half a perfect crystal's. Glassy ones have 0.15 to 0.4 of it, and some lie between.", "The hybrid's gaps of these glasses can miss those of real films by about 2 eV either way. Silica's is 9.9 eV against a measured 8.9 (Afanas'ev and Stesmans, 2000), and MgO's barriers on GaN are 2.3 eV for holes and 0.1 for electrons, against a measured 1.2 and 2.8 (Supardan and colleagues, 2019)."], "against_photoemission": "This very pair wasn't compared. In the check's ZrO₂ on GaN, the insulator's conduction edge over the channel's valence edge is 0.32 eV below one group's measured value, and the barrier for holes is 0.75 eV above one group's measured value. This design may miss by another amount.", "quench_ps": 13.8, "partly_crystallised": false, "strongest_bragg_peak_of_the_cations": 0.241, "barriers_ev": {"electrons": 1.247, "holes": 1.45}, "r2scan_gap_at_one_k_point_ev": 2.423, "largest_force_left_ev_angstrom": 0.103, "structure_from_learned_potential": {"lattice_angstrom": [[9.567, 5.524, 0.0], [-9.567, 5.524, 0.0], [0.0, 0.0, 47.739]], "sites_fractional": [["Ga", 0.9988, 0.5016, 0.5784], ["Ga", 0.1649, 0.8374, 0.5866], ["Ga", 0.9948, 0.9983, 0.5897], ["Ga", 0.1646, 0.3363, 0.5903], ["Ga", 0.3314, 0.666, 0.5869], ["Ga", 0.3387, 0.1686, 0.591], ["Ga", 0.4959, 0.5001, 0.5895], ["Ga", 0.6643, 0.8319, 0.5896], ["Ga", 0.4965, 0.9963, 0.5878], ["Ga", 0.6663, 0.3323, 0.5879], ["Ga", 0.8345, 0.6688, 0.5867], ["Ga", 0.8297, 0.1619, 0.5852], ["N", 0.1654, 0.67, 0.5732], ["N", 0.3329, 0.0018, 0.5743], ["N", 0.1664, 0.1671, 0.5773], ["N", 0.3291, 0.4987, 0.5744], ["N", 0.499, 0.8317, 0.5744], ["N", 0.5004, 0.3349, 0.575], ["N", 0.6656, 0.6668, 0.5751], ["N", 0.8314, 0.9957, 0.5738], ["N", 0.663, 0.164, 0.5742], ["N", 0.8303, 0.4994, 0.5731], ["N", 0.9994, 0.8367, 0.5738], ["N", 0.9982, 0.3331, 0.5736], ["Ga", 0.1691, 0.6695, 0.532], ["Ga", 0.3339, 0.0016, 0.5336], ["Ga", 0.1671, 0.1663, 0.5351], ["Ga", 0.333, 0.4993, 0.5338], ["Ga", 0.501, 0.8337, 0.5336], ["Ga", 0.4991, 0.3334, 0.5342], ["Ga", 0.6656, 0.6667, 0.5341], ["Ga", 0.8331, 0.9979, 0.5334], ["Ga", 0.6656, 0.1662, 0.5333], ["Ga", 0.8304, 0.4997, 0.532], ["Ga", 0.9999, 0.8345, 0.5333], ["Ga", 0.0006, 0.3312, 0.5323], ["N", 0.0, 0.5, 0.5199], ["N", 0.1667, 0.8333, 0.5199], ["N", 0.0, 0.0, 0.5199], ["N", 0.1667, 0.3333, 0.5199], ["N", 0.3333, 0.6667, 0.5199], ["N", 0.3333, 0.1667, 0.5199], ["N", 0.5, 0.5, 0.5199], ["N", 0.6667, 0.8333, 0.5199], ["N", 0.5, 0.0, 0.5199], ["N", 0.6667, 0.3333, 0.5199], ["N", 0.8333, 0.6667, 0.5199], ["N", 0.8333, 0.1667, 0.5199], ["Ga", 0.0, 0.5, 0.4789], ["Ga", 0.1667, 0.8333, 0.4789], ["Ga", 0.0, 0.0, 0.4789], ["Ga", 0.1667, 0.3333, 0.4789], ["Ga", 0.3333, 0.6667, 0.4789], ["Ga", 0.3333, 0.1667, 0.4789], ["Ga", 0.5, 0.5, 0.4789], ["Ga", 0.6667, 0.8333, 0.4789], ["Ga", 0.5, 0.0, 0.4789], ["Ga", 0.6667, 0.3333, 0.4789], ["Ga", 0.8333, 0.6667, 0.4789], ["Ga", 0.8333, 0.1667, 0.4789], ["N", 0.1667, 0.6667, 0.4655], ["N", 0.3333, 1.0, 0.4655], ["N", 0.1667, 0.1667, 0.4655], ["N", 0.3333, 0.5, 0.4655], ["N", 0.5, 0.8333, 0.4655], ["N", 0.5, 0.3333, 0.4655], ["N", 0.6667, 0.6667, 0.4655], ["N", 0.8333, 1.0, 0.4655], ["N", 0.6667, 0.1667, 0.4655], ["N", 0.8333, 0.5, 0.4655], ["N", 0.0, 0.8333, 0.4655], ["N", 1.0, 0.3333, 0.4655], ["Ga", 0.1667, 0.6667, 0.4245], ["Ga", 0.3333, 1.0, 0.4245], ["Ga", 0.1667, 0.1667, 0.4245], ["Ga", 0.3333, 0.5, 0.4245], ["Ga", 0.5, 0.8333, 0.4245], ["Ga", 0.5, 0.3333, 0.4245], ["Ga", 0.6667, 0.6667, 0.4245], ["Ga", 0.8333, 1.0, 0.4245], ["Ga", 0.6667, 0.1667, 0.4245], ["Ga", 0.8333, 0.5, 0.4245], ["Ga", 0.0, 0.8333, 0.4245], ["Ga", 1.0, 0.3333, 0.4245], ["N", 0.0, 0.5, 0.4111], ["N", 0.1667, 0.8333, 0.4111], ["N", 0.0, 0.0, 0.4111], ["N", 0.1667, 0.3333, 0.4111], ["N", 0.3333, 0.6667, 0.4111], ["N", 0.3333, 0.1667, 0.4111], ["N", 0.5, 0.5, 0.4111], ["N", 0.6667, 0.8333, 0.4111], ["N", 0.5, 0.0, 0.4111], ["N", 0.6667, 0.3333, 0.4111], ["N", 0.8333, 0.6667, 0.4111], ["N", 0.8333, 0.1667, 0.4111], ["Ga", 0.0, 0.5, 0.3701], ["Ga", 0.1667, 0.8333, 0.3701], ["Ga", 0.0, 0.0, 0.3701], ["Ga", 0.1667, 0.3333, 0.3701], ["Ga", 0.3333, 0.6667, 0.3701], ["Ga", 0.3333, 0.1667, 0.3701], ["Ga", 0.5, 0.5, 0.3701], ["Ga", 0.6667, 0.8333, 0.3701], ["Ga", 0.5, 0.0, 0.3701], ["Ga", 0.6667, 0.3333, 0.3701], ["Ga", 0.8333, 0.6667, 0.3701], ["Ga", 0.8333, 0.1667, 0.3701], ["N", 0.1667, 0.6667, 0.3567], ["N", 0.3333, 1.0, 0.3567], ["N", 0.1667, 0.1667, 0.3567], ["N", 0.3333, 0.5, 0.3567], ["N", 0.5, 0.8333, 0.3567], ["N", 0.5, 0.3333, 0.3567], ["N", 0.6667, 0.6667, 0.3567], ["N", 0.8333, 1.0, 0.3567], ["N", 0.6667, 0.1667, 0.3567], ["N", 0.8333, 0.5, 0.3567], ["N", 0.0, 0.8333, 0.3567], ["N", 1.0, 0.3333, 0.3567], ["H", 0.3333, 1.0, 0.3353], ["H", 0.1667, 0.1667, 0.3353], ["H", 0.3333, 0.5, 0.3353], ["H", 0.5, 0.8333, 0.3353], ["H", 0.6667, 0.6667, 0.3353], ["H", 0.6667, 0.1667, 0.3353], ["H", 0.8333, 0.5, 0.3353], ["H", 0.0, 0.8333, 0.3353], ["H", 1.0, 0.3333, 0.3353], ["Ga", 0.9912, 0.4916, 0.0008], ["Ga", 0.163, 0.8313, 0.0023], ["Ga", 0.0004, 0.0027, 0.0009], ["Ga", 0.1674, 0.3328, 0.003], ["Ga", 0.3347, 0.6659, 0.0002], ["Ga", 0.3314, 0.1653, 0.9998], ["Ga", 0.4977, 0.4976, 0.9984], ["Ga", 0.6651, 0.8321, 0.9981], ["Ga", 0.4962, 0.9971, 0.9993], ["Ga", 0.663, 0.3321, 0.9993], ["Ga", 0.8328, 0.6678, 0.999], ["Ga", 0.8286, 0.1642, 0.0014], ["N", 0.1641, 0.6619, 0.0132], ["N", 0.3331, 0.9994, 0.0137], ["N", 0.1682, 0.1655, 0.0146], ["N", 0.3349, 0.5012, 0.0139], ["N", 0.5, 0.8339, 0.013], ["N", 0.4976, 0.3318, 0.0131], ["N", 0.663, 0.6654, 0.0123], ["N", 0.829, 0.9974, 0.0135], ["N", 0.6621, 0.1649, 0.0129], ["N", 0.827, 0.4983, 0.0137], ["N", 0.9978, 0.8345, 0.014], ["N", 0.9962, 0.328, 0.0147], ["Ga", 0.1666, 0.6656, 0.0542], ["Ga", 0.334, 0.0005, 0.0544], ["Ga", 0.1672, 0.1659, 0.0549], ["Ga", 0.3347, 0.5008, 0.0545], ["Ga", 0.5006, 0.8337, 0.0539], ["Ga", 0.4999, 0.3335, 0.0539], ["Ga", 0.6661, 0.6665, 0.0534], ["Ga", 0.8323, 0.9991, 0.0543], ["Ga", 0.6658, 0.1667, 0.0541], ["Ga", 0.8321, 0.5, 0.0542], ["Ga", 0.9992, 0.8332, 0.0545], ["Ga", 0.9993, 0.3327, 0.055], ["N", 0.0, 0.5, 0.0678], ["N", 0.1667, 0.8333, 0.0678], ["N", 0.0, 0.0, 0.0678], ["N", 0.1667, 0.3333, 0.0678], ["N", 0.3333, 0.6667, 0.0678], ["N", 0.3333, 0.1667, 0.0678], ["N", 0.5, 0.5, 0.0678], ["N", 0.6667, 0.8333, 0.0678], ["N", 0.5, 0.0, 0.0678], ["N", 0.6667, 0.3333, 0.0678], ["N", 0.8333, 0.6667, 0.0678], ["N", 0.8333, 0.1667, 0.0678], ["Ga", 0.0, 0.5, 0.1088], ["Ga", 0.1667, 0.8333, 0.1088], ["Ga", 0.0, 0.0, 0.1088], ["Ga", 0.1667, 0.3333, 0.1088], ["Ga", 0.3333, 0.6667, 0.1088], ["Ga", 0.3333, 0.1667, 0.1088], ["Ga", 0.5, 0.5, 0.1088], ["Ga", 0.6667, 0.8333, 0.1088], ["Ga", 0.5, 0.0, 0.1088], ["Ga", 0.6667, 0.3333, 0.1088], ["Ga", 0.8333, 0.6667, 0.1088], ["Ga", 0.8333, 0.1667, 0.1088], ["N", 0.1667, 0.6667, 0.1222], ["N", 0.3333, 1.0, 0.1222], ["N", 0.1667, 0.1667, 0.1222], ["N", 0.3333, 0.5, 0.1222], ["N", 0.5, 0.8333, 0.1222], ["N", 0.5, 0.3333, 0.1222], ["N", 0.6667, 0.6667, 0.1222], ["N", 0.8333, 1.0, 0.1222], ["N", 0.6667, 0.1667, 0.1222], ["N", 0.8333, 0.5, 0.1222], ["N", 0.0, 0.8333, 0.1222], ["N", 1.0, 0.3333, 0.1222], ["Ga", 0.1667, 0.6667, 0.1632], ["Ga", 0.3333, 1.0, 0.1632], ["Ga", 0.1667, 0.1667, 0.1632], ["Ga", 0.3333, 0.5, 0.1632], ["Ga", 0.5, 0.8333, 0.1632], ["Ga", 0.5, 0.3333, 0.1632], ["Ga", 0.6667, 0.6667, 0.1632], ["Ga", 0.8333, 1.0, 0.1632], ["Ga", 0.6667, 0.1667, 0.1632], ["Ga", 0.8333, 0.5, 0.1632], ["Ga", 0.0, 0.8333, 0.1632], ["Ga", 1.0, 0.3333, 0.1632], ["N", 0.0, 0.5, 0.1766], ["N", 0.1667, 0.8333, 0.1766], ["N", 0.0, 0.0, 0.1766], ["N", 0.1667, 0.3333, 0.1766], ["N", 0.3333, 0.6667, 0.1766], ["N", 0.3333, 0.1667, 0.1766], ["N", 0.5, 0.5, 0.1766], ["N", 0.6667, 0.8333, 0.1766], ["N", 0.5, 0.0, 0.1766], ["N", 0.6667, 0.3333, 0.1766], ["N", 0.8333, 0.6667, 0.1766], ["N", 0.8333, 0.1667, 0.1766], ["Ga", 0.0, 0.5, 0.2176], ["Ga", 0.1667, 0.8333, 0.2176], ["Ga", 0.0, 0.0, 0.2176], ["Ga", 0.1667, 0.3333, 0.2176], ["Ga", 0.3333, 0.6667, 0.2176], ["Ga", 0.3333, 0.1667, 0.2176], ["Ga", 0.5, 0.5, 0.2176], ["Ga", 0.6667, 0.8333, 0.2176], ["Ga", 0.5, 0.0, 0.2176], ["Ga", 0.6667, 0.3333, 0.2176], ["Ga", 0.8333, 0.6667, 0.2176], ["Ga", 0.8333, 0.1667, 0.2176], ["N", 0.1667, 0.6667, 0.231], ["N", 0.3333, 1.0, 0.231], ["N", 0.1667, 0.1667, 0.231], ["N", 0.3333, 0.5, 0.231], ["N", 0.5, 0.8333, 0.231], ["N", 0.5, 0.3333, 0.231], ["N", 0.6667, 0.6667, 0.231], ["N", 0.8333, 1.0, 0.231], ["N", 0.6667, 0.1667, 0.231], ["N", 0.8333, 0.5, 0.231], ["N", 0.0, 0.8333, 0.231], ["N", 1.0, 0.3333, 0.231], ["H", 0.3333, 1.0, 0.2524], ["H", 0.1667, 0.1667, 0.2524], ["H", 0.3333, 0.5, 0.2524], ["H", 0.5, 0.8333, 0.2524], ["H", 0.6667, 0.6667, 0.2524], ["H", 0.6667, 0.1667, 0.2524], ["H", 0.8333, 0.5, 0.2524], ["H", 0.0, 0.8333, 0.2524], ["H", 1.0, 0.3333, 0.2524], ["O", 0.9801, 0.9776, 0.6296], ["Zr", 0.1079, 0.3329, 0.7078], ["O", 0.4556, 0.7487, 0.8036], ["Ca", 0.6638, 0.5196, 0.649], ["O", 0.1556, 0.928, 0.9062], ["O", 0.3084, 0.8321, 0.8515], ["Zr", 0.7765, 0.0132, 0.6526], ["Ca", 0.855, 0.8523, 0.937], ["O", 0.6743, 0.2062, 0.7461], ["Ca", 0.3281, 0.5251, 0.6531], ["Zr", 0.517, 0.7617, 0.7079], ["O", 0.6594, 0.8368, 0.959], ["Ca", 0.1474, 0.6397, 0.9448], ["Ca", 0.2915, 0.7266, 0.7651], ["O", 0.3502, 0.6703, 0.961], ["O", 0.7289, 0.7197, 0.7987], ["O", 0.0134, 0.6018, 0.9066], ["Ca", 0.3071, 0.4753, 0.9321], ["Zr", 0.6098, 0.7692, 0.7754], ["Zr", 0.0951, 0.6109, 0.7093], ["O", 0.6943, 0.1386, 0.6671], ["O", 0.8687, 0.473, 0.8562], ["O", 0.7206, 0.8257, 0.8676], ["Ca", 0.876, 0.8285, 0.8355], ["O", 0.982, 0.0401, 0.8531], ["Ca", 0.4704, 0.0127, 0.8759], ["O", 0.1759, 0.8365, 0.964], ["O", 0.8476, 0.1559, 0.6228], ["O", 0.3061, 0.6772, 0.6245], ["Zr", 0.299, 0.9802, 0.9371], ["O", 0.685, 0.3366, 0.6263], ["Zr", 0.9794, 0.4084, 0.8844], ["O", 0.3269, 0.3063, 0.9084], ["Ca", 0.9188, 0.7356, 0.7723], ["O", 0.2154, 0.5548, 0.7332], ["O", 0.0537, 0.9184, 0.7976], ["O", 0.5531, 0.6032, 0.6997], ["O", 0.6692, 0.8564, 0.6279], ["O", 0.7717, 0.7958, 0.7436], ["O", 0.1616, 0.8387, 0.6256], ["O", 0.5632, 0.3273, 0.6789], ["O", 0.0961, 0.9854, 0.6806], ["O", 0.634, 0.4657, 0.9053], ["O", 0.9686, 0.4713, 0.9637], ["Zr", 0.4756, 0.3253, 0.9333], ["Zr", 0.5031, 0.8156, 0.9332], ["Ca", 0.5966, 0.4851, 0.7892], ["O", 0.894, 0.2332, 0.8627], ["Zr", 0.6635, 0.1631, 0.9346], ["O", 0.6389, 0.0015, 0.9082], ["Zr", 0.6776, 0.3756, 0.8696], ["O", 0.8263, 0.4901, 0.7838], ["Ca", 0.9646, 0.4714, 0.816], ["O", 0.593, 0.1966, 0.851], ["O", 0.2134, 0.8124, 0.732], ["O", 0.1651, 0.3272, 0.965], ["O", 0.4822, 0.1466, 0.9148], ["O", 0.1614, 0.7109, 0.8044], ["O", 0.2666, 0.3463, 0.6866], ["O", 0.6877, 0.913, 0.6924], ["Ca", 0.268, 0.4265, 0.772], ["Zr", 0.9955, 0.8186, 0.6509], ["O", 0.948, 0.0614, 0.91], ["O", 0.3755, 0.3126, 0.7876], ["Zr", 0.8353, 0.0349, 0.8754], ["O", 0.9561, 0.1831, 0.6821], ["O", 0.3262, 0.8299, 0.9136], ["O", 0.1347, 0.2513, 0.7429], ["O", 0.6443, 0.3121, 0.9597], ["Ca", 0.5698, 0.5993, 0.8768], ["O", 0.3764, 0.7361, 0.6807], ["Zr", 1.0, 0.1997, 0.9431], ["O", 0.5856, 0.4501, 0.8434], ["Zr", 0.5389, 0.1818, 0.6522], ["O", 0.8614, 0.6658, 0.6244], ["O", 0.6481, 0.468, 0.7377], ["O", 0.7817, 0.317, 0.9068], ["Zr", 0.3172, 0.8279, 0.6487], ["O", 0.1744, 0.4823, 0.807], ["O", 0.109, 0.4916, 0.6793], ["Ca", 0.7643, 0.1353, 0.7111], ["O", 0.8427, 0.6832, 0.9614], ["O", 0.5206, 0.8601, 0.7457], ["O", 0.3641, 0.173, 0.6294], ["O", 0.8176, 0.1643, 0.9611], ["O", 0.9209, 0.6244, 0.7282], ["Zr", 0.1442, 0.7601, 0.8822], ["O", 0.4939, 0.9927, 0.9591], ["Ca", 0.4416, 0.2224, 0.823], ["Zr", 0.7468, 0.6555, 0.7154], ["O", 0.4682, 0.664, 0.9081], ["O", 0.079, 0.3652, 0.9148], ["O", 0.1465, 0.3472, 0.628], ["O", 0.3906, 0.0049, 0.6779], ["O", 0.3501, 0.0255, 0.7928], ["Ca", 0.4378, 0.3471, 0.713], ["O", 0.1293, 0.7603, 0.6773], ["O", 0.3358, 0.1527, 0.9607], ["O", 0.9955, 0.0321, 0.9632], ["O", 0.4916, 0.591, 0.7608], ["O", 0.1514, 0.5663, 0.8632], ["Ca", 0.206, 0.1151, 0.7689], ["O", 0.8336, 0.7031, 0.6779], ["O", 0.9359, 0.3874, 0.722], ["O", 0.0394, 0.7841, 0.8519], ["O", 0.4768, 0.4642, 0.9603], ["O", 0.4885, 0.5117, 0.627], ["O", 0.4754, 0.9859, 0.6265], ["Ca", 0.1664, 0.1137, 0.882], ["Zr", 0.7933, 0.4106, 0.7452], ["Ca", 0.9487, 0.3451, 0.6484], ["O", 0.2832, 0.0657, 0.8498], ["Ca", 0.8234, 0.5083, 0.937], ["O", 0.327, 0.1151, 0.7302], ["Zr", 0.2801, 0.658, 0.8284], ["Ca", 0.173, 0.1782, 0.6509], ["Zr", 0.2006, 0.9095, 0.8216], ["Zr", 0.2312, 0.9582, 0.7026], ["Ca", 0.462, 0.0449, 0.7534]]}, "structure_after_r2scan": {"lattice_angstrom": [[9.567, 5.524, 0.0], [-9.567, 5.524, 0.0], [0.0, 0.0, 47.739]], "sites_fractional": [["Ga", 0.0007, 0.5026, 0.5788], ["Ga", 0.1675, 0.8378, 0.5873], ["Ga", 0.9959, 0.9987, 0.5904], ["Ga", 0.1672, 0.3372, 0.5904], ["Ga", 0.3335, 0.6666, 0.5871], ["Ga", 0.3407, 0.1691, 0.5913], ["Ga", 0.4987, 0.501, 0.5897], ["Ga", 0.666, 0.833, 0.5887], ["Ga", 0.4981, 0.9969, 0.5879], ["Ga", 0.6676, 0.3339, 0.5881], ["Ga", 0.8355, 0.6699, 0.5875], ["Ga", 0.833, 0.1642, 0.585], ["N", 0.1675, 0.6709, 0.5734], ["N", 0.3344, 0.0021, 0.5744], ["N", 0.1676, 0.1669, 0.5776], ["N", 0.3318, 0.5, 0.5744], ["N", 0.5004, 0.8327, 0.5742], ["N", 0.5017, 0.3353, 0.575], ["N", 0.6676, 0.6677, 0.5749], ["N", 0.8339, 0.9971, 0.5737], ["N", 0.665, 0.1653, 0.5744], ["N", 0.8323, 0.5013, 0.5735], ["N", 0.0014, 0.8373, 0.5744], ["N", 0.0014, 0.3351, 0.5734], ["Ga", 0.1694, 0.6698, 0.5323], ["Ga", 0.334, 0.0016, 0.5338], ["Ga", 0.1671, 0.1662, 0.5353], ["Ga", 0.3334, 0.4994, 0.5339], ["Ga", 0.501, 0.8338, 0.5336], ["Ga", 0.4992, 0.3334, 0.5343], ["Ga", 0.6659, 0.6667, 0.5341], ["Ga", 0.8336, 0.9981, 0.5334], ["Ga", 0.6655, 0.1662, 0.5335], ["Ga", 0.8305, 0.5, 0.5324], ["Ga", 0.0002, 0.8347, 0.5337], ["Ga", 0.0011, 0.3317, 0.5323], ["N", 0.0, 0.5, 0.5199], ["N", 0.1667, 0.8333, 0.5199], ["N", 0.0, 0.0, 0.5199], ["N", 0.1667, 0.3333, 0.5199], ["N", 0.3333, 0.6667, 0.5199], ["N", 0.3333, 0.1667, 0.5199], ["N", 0.5, 0.5, 0.5199], ["N", 0.6667, 0.8333, 0.5199], ["N", 0.5, 0.0, 0.5199], ["N", 0.6667, 0.3333, 0.5199], ["N", 0.8333, 0.6667, 0.5199], ["N", 0.8333, 0.1667, 0.5199], ["Ga", 0.0, 0.5, 0.4789], ["Ga", 0.1667, 0.8333, 0.4789], ["Ga", 0.0, 0.0, 0.4789], ["Ga", 0.1667, 0.3333, 0.4789], ["Ga", 0.3333, 0.6667, 0.4789], ["Ga", 0.3333, 0.1667, 0.4789], ["Ga", 0.5, 0.5, 0.4789], ["Ga", 0.6667, 0.8333, 0.4789], ["Ga", 0.5, 0.0, 0.4789], ["Ga", 0.6667, 0.3333, 0.4789], ["Ga", 0.8333, 0.6667, 0.4789], ["Ga", 0.8333, 0.1667, 0.4789], ["N", 0.1667, 0.6667, 0.4655], ["N", 0.3333, 1.0, 0.4655], ["N", 0.1667, 0.1667, 0.4655], ["N", 0.3333, 0.5, 0.4655], ["N", 0.5, 0.8333, 0.4655], ["N", 0.5, 0.3333, 0.4655], ["N", 0.6667, 0.6667, 0.4655], ["N", 0.8333, 1.0, 0.4655], ["N", 0.6667, 0.1667, 0.4655], ["N", 0.8333, 0.5, 0.4655], ["N", 0.0, 0.8333, 0.4655], ["N", 1.0, 0.3333, 0.4655], ["Ga", 0.1667, 0.6667, 0.4245], ["Ga", 0.3333, 1.0, 0.4245], ["Ga", 0.1667, 0.1667, 0.4245], ["Ga", 0.3333, 0.5, 0.4245], ["Ga", 0.5, 0.8333, 0.4245], ["Ga", 0.5, 0.3333, 0.4245], ["Ga", 0.6667, 0.6667, 0.4245], ["Ga", 0.8333, 1.0, 0.4245], ["Ga", 0.6667, 0.1667, 0.4245], ["Ga", 0.8333, 0.5, 0.4245], ["Ga", 0.0, 0.8333, 0.4245], ["Ga", 1.0, 0.3333, 0.4245], ["N", 0.0, 0.5, 0.4111], ["N", 0.1667, 0.8333, 0.4111], ["N", 0.0, 0.0, 0.4111], ["N", 0.1667, 0.3333, 0.4111], ["N", 0.3333, 0.6667, 0.4111], ["N", 0.3333, 0.1667, 0.4111], ["N", 0.5, 0.5, 0.4111], ["N", 0.6667, 0.8333, 0.4111], ["N", 0.5, 0.0, 0.4111], ["N", 0.6667, 0.3333, 0.4111], ["N", 0.8333, 0.6667, 0.4111], ["N", 0.8333, 0.1667, 0.4111], ["Ga", 0.0, 0.5, 0.3701], ["Ga", 0.1667, 0.8333, 0.3701], ["Ga", 0.0, 0.0, 0.3701], ["Ga", 0.1667, 0.3333, 0.3701], ["Ga", 0.3333, 0.6667, 0.3701], ["Ga", 0.3333, 0.1667, 0.3701], ["Ga", 0.5, 0.5, 0.3701], ["Ga", 0.6667, 0.8333, 0.3701], ["Ga", 0.5, 0.0, 0.3701], ["Ga", 0.6667, 0.3333, 0.3701], ["Ga", 0.8333, 0.6667, 0.3701], ["Ga", 0.8333, 0.1667, 0.3701], ["N", 0.1667, 0.6667, 0.3567], ["N", 0.3333, 1.0, 0.3567], ["N", 0.1667, 0.1667, 0.3567], ["N", 0.3333, 0.5, 0.3567], ["N", 0.5, 0.8333, 0.3567], ["N", 0.5, 0.3333, 0.3567], ["N", 0.6667, 0.6667, 0.3567], ["N", 0.8333, 1.0, 0.3567], ["N", 0.6667, 0.1667, 0.3567], ["N", 0.8333, 0.5, 0.3567], ["N", 0.0, 0.8333, 0.3567], ["N", 1.0, 0.3333, 0.3567], ["H", 0.3333, 1.0, 0.3353], ["H", 0.1667, 0.1667, 0.3353], ["H", 0.3333, 0.5, 0.3353], ["H", 0.5, 0.8333, 0.3353], ["H", 0.6667, 0.6667, 0.3353], ["H", 0.6667, 0.1667, 0.3353], ["H", 0.8333, 0.5, 0.3353], ["H", 0.0, 0.8333, 0.3353], ["H", 1.0, 0.3333, 0.3353], ["Ga", 0.9941, 0.4935, 0.0005], ["Ga", 0.1661, 0.833, 0.0019], ["Ga", 0.003, 0.0044, 0.001], ["Ga", 0.17, 0.3345, 0.0028], ["Ga", 0.3379, 0.6673, 0.9999], ["Ga", 0.3342, 0.1665, 0.9995], ["Ga", 0.5003, 0.4983, 0.9983], ["Ga", 0.6677, 0.8337, 0.9982], ["Ga", 0.4992, 0.9987, 0.999], ["Ga", 0.6653, 0.3332, 0.999], ["Ga", 0.8346, 0.6692, 0.999], ["Ga", 0.8316, 0.1656, 0.001], ["N", 0.1672, 0.6637, 0.0129], ["N", 0.3359, 0.0009, 0.0135], ["N", 0.1712, 0.1673, 0.0144], ["N", 0.3377, 0.5025, 0.0137], ["N", 0.5024, 0.8354, 0.0128], ["N", 0.5002, 0.3327, 0.0129], ["N", 0.665, 0.6666, 0.0123], ["N", 0.8317, 0.9991, 0.0134], ["N", 0.665, 0.1662, 0.0126], ["N", 0.8293, 0.4994, 0.0134], ["N", 0.0007, 0.8359, 0.0137], ["N", 0.9986, 0.3294, 0.0144], ["Ga", 0.1669, 0.6658, 0.0541], ["Ga", 0.3343, 0.0007, 0.0543], ["Ga", 0.1676, 0.1663, 0.0548], ["Ga", 0.335, 0.501, 0.0544], ["Ga", 0.5008, 0.8339, 0.0539], ["Ga", 0.5001, 0.3336, 0.0539], ["Ga", 0.6662, 0.6666, 0.0534], ["Ga", 0.8326, 0.9994, 0.0542], ["Ga", 0.6661, 0.1668, 0.054], ["Ga", 0.8322, 0.5001, 0.0541], ["Ga", 0.9995, 0.8334, 0.0544], ["Ga", 0.9995, 0.3328, 0.0548], ["N", 0.0, 0.5, 0.0678], ["N", 0.1667, 0.8333, 0.0678], ["N", 0.0, 0.0, 0.0678], ["N", 0.1667, 0.3333, 0.0678], ["N", 0.3333, 0.6667, 0.0678], ["N", 0.3333, 0.1667, 0.0678], ["N", 0.5, 0.5, 0.0678], ["N", 0.6667, 0.8333, 0.0678], ["N", 0.5, 0.0, 0.0678], ["N", 0.6667, 0.3333, 0.0678], ["N", 0.8333, 0.6667, 0.0678], ["N", 0.8333, 0.1667, 0.0678], ["Ga", 0.0, 0.5, 0.1088], ["Ga", 0.1667, 0.8333, 0.1088], ["Ga", 0.0, 0.0, 0.1088], ["Ga", 0.1667, 0.3333, 0.1088], ["Ga", 0.3333, 0.6667, 0.1088], ["Ga", 0.3333, 0.1667, 0.1088], ["Ga", 0.5, 0.5, 0.1088], ["Ga", 0.6667, 0.8333, 0.1088], ["Ga", 0.5, 0.0, 0.1088], ["Ga", 0.6667, 0.3333, 0.1088], ["Ga", 0.8333, 0.6667, 0.1088], ["Ga", 0.8333, 0.1667, 0.1088], ["N", 0.1667, 0.6667, 0.1222], ["N", 0.3333, 1.0, 0.1222], ["N", 0.1667, 0.1667, 0.1222], ["N", 0.3333, 0.5, 0.1222], ["N", 0.5, 0.8333, 0.1222], ["N", 0.5, 0.3333, 0.1222], ["N", 0.6667, 0.6667, 0.1222], ["N", 0.8333, 1.0, 0.1222], ["N", 0.6667, 0.1667, 0.1222], ["N", 0.8333, 0.5, 0.1222], ["N", 0.0, 0.8333, 0.1222], ["N", 1.0, 0.3333, 0.1222], ["Ga", 0.1667, 0.6667, 0.1632], ["Ga", 0.3333, 1.0, 0.1632], ["Ga", 0.1667, 0.1667, 0.1632], ["Ga", 0.3333, 0.5, 0.1632], ["Ga", 0.5, 0.8333, 0.1632], ["Ga", 0.5, 0.3333, 0.1632], ["Ga", 0.6667, 0.6667, 0.1632], ["Ga", 0.8333, 1.0, 0.1632], ["Ga", 0.6667, 0.1667, 0.1632], ["Ga", 0.8333, 0.5, 0.1632], ["Ga", 0.0, 0.8333, 0.1632], ["Ga", 1.0, 0.3333, 0.1632], ["N", 0.0, 0.5, 0.1766], ["N", 0.1667, 0.8333, 0.1766], ["N", 0.0, 0.0, 0.1766], ["N", 0.1667, 0.3333, 0.1766], ["N", 0.3333, 0.6667, 0.1766], ["N", 0.3333, 0.1667, 0.1766], ["N", 0.5, 0.5, 0.1766], ["N", 0.6667, 0.8333, 0.1766], ["N", 0.5, 0.0, 0.1766], ["N", 0.6667, 0.3333, 0.1766], ["N", 0.8333, 0.6667, 0.1766], ["N", 0.8333, 0.1667, 0.1766], ["Ga", 0.0, 0.5, 0.2176], ["Ga", 0.1667, 0.8333, 0.2176], ["Ga", 0.0, 0.0, 0.2176], ["Ga", 0.1667, 0.3333, 0.2176], ["Ga", 0.3333, 0.6667, 0.2176], ["Ga", 0.3333, 0.1667, 0.2176], ["Ga", 0.5, 0.5, 0.2176], ["Ga", 0.6667, 0.8333, 0.2176], ["Ga", 0.5, 0.0, 0.2176], ["Ga", 0.6667, 0.3333, 0.2176], ["Ga", 0.8333, 0.6667, 0.2176], ["Ga", 0.8333, 0.1667, 0.2176], ["N", 0.1667, 0.6667, 0.231], ["N", 0.3333, 1.0, 0.231], ["N", 0.1667, 0.1667, 0.231], ["N", 0.3333, 0.5, 0.231], ["N", 0.5, 0.8333, 0.231], ["N", 0.5, 0.3333, 0.231], ["N", 0.6667, 0.6667, 0.231], ["N", 0.8333, 1.0, 0.231], ["N", 0.6667, 0.1667, 0.231], ["N", 0.8333, 0.5, 0.231], ["N", 0.0, 0.8333, 0.231], ["N", 1.0, 0.3333, 0.231], ["H", 0.3333, 1.0, 0.2524], ["H", 0.1667, 0.1667, 0.2524], ["H", 0.3333, 0.5, 0.2524], ["H", 0.5, 0.8333, 0.2524], ["H", 0.6667, 0.6667, 0.2524], ["H", 0.6667, 0.1667, 0.2524], ["H", 0.8333, 0.5, 0.2524], ["H", 0.0, 0.8333, 0.2524], ["H", 1.0, 0.3333, 0.2524], ["O", 0.9799, 0.9783, 0.6307], ["Zr", 0.1191, 0.3389, 0.7089], ["O", 0.424, 0.6956, 0.8014], ["Ca", 0.6653, 0.5213, 0.6515], ["O", 0.1652, 0.932, 0.9061], ["O", 0.3135, 0.8293, 0.8493], ["Zr", 0.7932, 0.0151, 0.6505], ["Ca", 0.8607, 0.8559, 0.9373], ["O", 0.6862, 0.1914, 0.747], ["Ca", 0.3377, 0.5277, 0.6537], ["Zr", 0.5515, 0.7664, 0.7071], ["O", 0.6674, 0.8432, 0.9591], ["Ca", 0.155, 0.6445, 0.9443], ["Ca", 0.2977, 0.7224, 0.763], ["O", 0.3573, 0.6747, 0.9606], ["O", 0.7389, 0.7143, 0.7953], ["O", 0.0196, 0.6068, 0.906], ["Ca", 0.3163, 0.4801, 0.9317], ["Zr", 0.6018, 0.7473, 0.7738], ["Zr", 0.0949, 0.6083, 0.7099], ["O", 0.7079, 0.1453, 0.6652], ["O", 0.8815, 0.4748, 0.8548], ["O", 0.73, 0.8377, 0.8646], ["Ca", 0.8899, 0.8417, 0.8325], ["O", 0.9938, 0.0511, 0.852], ["Ca", 0.4783, 0.0169, 0.8743], ["O", 0.1834, 0.8405, 0.9635], ["O", 0.8621, 0.1641, 0.6221], ["O", 0.3121, 0.6776, 0.6247], ["Zr", 0.3083, 0.9848, 0.9369], ["O", 0.6868, 0.341, 0.6263], ["Zr", 0.9922, 0.4178, 0.8848], ["O", 0.3325, 0.3071, 0.9086], ["Ca", 0.9635, 0.7006, 0.7801], ["O", 0.2044, 0.5439, 0.7341], ["O", 0.0673, 0.9189, 0.7974], ["O", 0.5758, 0.5996, 0.6967], ["O", 0.6746, 0.8599, 0.6268], ["O", 0.736, 0.789, 0.7379], ["O", 0.166, 0.8355, 0.6263], ["O", 0.5662, 0.3215, 0.6798], ["O", 0.1036, 0.9843, 0.6805], ["O", 0.6426, 0.4703, 0.9046], ["O", 0.9763, 0.4778, 0.9632], ["Zr", 0.4845, 0.3301, 0.9328], ["Zr", 0.5122, 0.8207, 0.933], ["Ca", 0.6051, 0.4784, 0.7893], ["O", 0.905, 0.2412, 0.8609], ["Zr", 0.6715, 0.1674, 0.9341], ["O", 0.648, 0.0064, 0.9077], ["Zr", 0.6917, 0.3835, 0.8694], ["O", 0.8219, 0.454, 0.7864], ["Ca", 0.8986, 0.3519, 0.8195], ["O", 0.6165, 0.2052, 0.8494], ["O", 0.2179, 0.8107, 0.7319], ["O", 0.1713, 0.3332, 0.9647], ["O", 0.4907, 0.1507, 0.914], ["O", 0.1657, 0.721, 0.8006], ["O", 0.2764, 0.351, 0.6875], ["O", 0.7095, 0.9232, 0.6897], ["Ca", 0.2687, 0.4262, 0.776], ["Zr", 0.0038, 0.8162, 0.6517], ["O", 0.956, 0.0638, 0.9094], ["O", 0.3766, 0.312, 0.7901], ["Zr", 0.8461, 0.0417, 0.8746], ["O", 0.9729, 0.1907, 0.6819], ["O", 0.3355, 0.8341, 0.9127], ["O", 0.1466, 0.2573, 0.7441], ["O", 0.6519, 0.3161, 0.9592], ["Ca", 0.5821, 0.6105, 0.8753], ["O", 0.4043, 0.7423, 0.6805], ["Zr", 0.0079, 0.2025, 0.943], ["O", 0.5975, 0.4548, 0.8434], ["Zr", 0.5467, 0.1821, 0.6522], ["O", 0.8597, 0.6719, 0.6254], ["O", 0.6547, 0.4559, 0.7386], ["O", 0.7912, 0.322, 0.9063], ["Zr", 0.3285, 0.8266, 0.6501], ["O", 0.1307, 0.4537, 0.809], ["O", 0.1219, 0.4982, 0.6796], ["Ca", 0.7752, 0.1387, 0.7086], ["O", 0.8449, 0.6856, 0.9614], ["O", 0.5209, 0.8465, 0.7453], ["O", 0.3666, 0.1723, 0.6296], ["O", 0.8255, 0.1691, 0.9605], ["O", 0.9294, 0.6205, 0.7337], ["Zr", 0.1553, 0.7658, 0.8817], ["O", 0.5017, 0.9972, 0.9587], ["Ca", 0.4525, 0.228, 0.8239], ["Zr", 0.7586, 0.6469, 0.7175], ["O", 0.4852, 0.6703, 0.9085], ["O", 0.0873, 0.3668, 0.9143], ["O", 0.1555, 0.3506, 0.6282], ["O", 0.3997, 0.0056, 0.6783], ["O", 0.3683, 0.0353, 0.7936], ["Ca", 0.4441, 0.3487, 0.7141], ["O", 0.1422, 0.7617, 0.6777], ["O", 0.344, 0.156, 0.9604], ["O", 0.0019, 0.036, 0.9632], ["O", 0.4912, 0.5673, 0.7589], ["O", 0.1697, 0.5732, 0.8661], ["Ca", 0.2133, 0.1163, 0.7692], ["O", 0.8561, 0.6896, 0.6809], ["O", 0.9331, 0.3841, 0.7191], ["O", 0.0503, 0.7947, 0.8517], ["O", 0.4844, 0.4672, 0.96], ["O", 0.4954, 0.5128, 0.6271], ["O", 0.4786, 0.9855, 0.6265], ["Ca", 0.1748, 0.1162, 0.8819], ["Zr", 0.7964, 0.3959, 0.7464], ["Ca", 0.9577, 0.3467, 0.6499], ["O", 0.3014, 0.0695, 0.8513], ["Ca", 0.831, 0.5143, 0.9368], ["O", 0.3354, 0.1139, 0.7307], ["Zr", 0.2506, 0.6373, 0.8263], ["Ca", 0.1787, 0.1816, 0.6521], ["Zr", 0.2174, 0.9164, 0.8216], ["Zr", 0.2395, 0.9584, 0.7028], ["Ca", 0.4691, 0.0396, 0.7532]]}, "definitions": "The barrier for holes is the channel's valence edge less the insulator's, and that for electrons is the insulator's conduction edge less the channel's. By our own rule, the glass's valence edge passes over one filled level for every 20 anions, which in oxides usually puts it 0.2 to 0.7 eV under the highest, and with nitrogen can put it further. Its conduction edge passes over up to as many empty levels that are spread over fewer than ten atoms.", "run_times": ["r²SCAN and HSE06 on the channel's crystal (4 atoms): 11 s on 16 vCPUs (Intel Xeon).", "melt, quench and vibrations of the glass with PET-MAD, 6 runs (105 atoms): 1,659 to 1,747 s each on 4 vCPUs (AMD EPYC).", "r²SCAN relaxation of the glass in the DFT code, 6 runs (105 atoms): 138 to 1,186 s each on 16 vCPUs (AMD EPYC, Intel Xeon).", "levels of the glass in the DFT code, once with HSE06 and twice with dielectric-dependent PBE0, 6 runs (105 atoms): 215 to 471 s each on 16 vCPUs (AMD EPYC, Intel Xeon).", "melt and quench of the insulator on the channel with PET-MAD, 10 runs (287 atoms): 703 to 1,582 s each on 16 vCPUs (AMD EPYC, Intel Xeon).", "r²SCAN relaxation of the stack in the DFT code, 10 runs (377 atoms): 319 to 1,016 s each on 16 vCPUs (AMD EPYC, Intel Xeon)."]}